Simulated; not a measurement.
{"formula": "TaO2At", "space_group": "Cmcm", "property": "one free layer's structure and bands, and the energy to peel it off the crystal", "method": {"name": "r²SCAN+rVV10, with HSE06 for the gap that is marked so", "program": "dft", "known_error": "In our tests its exfoliation energies lay within the wide scatter of measurements for three crystals and 35% under the one measurement for a fourth, the gaps of 11 monolayers were on average a fifth narrower than tunnelling spectra give on a substrate (which itself narrows them), and the ionisation energies of three dichalcogenides were within 0.15 eV of the usual values on a substrate, so that with the narrow gaps their affinities came out 0.4 to 0.6 eV too large, while wide-gap BN's ionisation energy was 1.5 eV too small. Those tests were all without HSE06."}, "notes": ["X lies along the layer's a, and Y along its b.", "The layer's other figures leave out spin–orbit coupling.", "The layer was relaxed with about 14 Å of vacuum between its images, keeping its symmetry, and wasn't tested for distortions or unstable vibrations. Its cell is converged to about 0.3% by its stress, with any steps made between relaxations in fixed cells.", "The space group and the ground state are the bulk crystal's, as are the sizes of the errors in the later notes, though their warnings about the method hold for the layer too.", "The remaining notes are on the crystal's structure and ground state.", "Nearly all the compounds of At from which the hull is built are copies of like elements' compounds, so a missing competing phase is likelier than usual.", "Spin–orbit coupling, left out unless a result names it, is strong in At. In our r²SCAN tests it raised four astatides' formation energies by 0.2 eV per At atom, lowered KAtF₄'s by as much, and narrowed the astatides' gaps by up to 0.9 eV.", "The ground state's two gaps alone don't show whether spin–orbit coupling has inverted the bands."], "caution": "Some of these results are doubtful; see the notes after them.", "values": {"exfoliation_energy_meV_per_Å2": 19.1, "exfoliation_energy_meV_per_atom": 35, "layer_band_gap_eV": 0.43, "layer_gap_is_direct": false, "layer_least_direct_gap_eV": 0.92, "layer_valence_top_at": "a point 0.9 of the way from Γ to X", "layer_conduction_bottom_at": "Γ", "layer_band_gap_hse06_eV": 0.91, "layer_band_gap_with_spin_orbit_eV": 0.51, "layer_ionisation_energy_eV": 4.88, "layer_electron_affinity_eV": 4.45, "layer_magnetic_order": "none", "layer_thickness_between_outermost_nuclei_Å": 7.48, "layer_strain_when_freed_percent": 0.0, "layer_spacing_in_the_crystal_Å": 10.75, "shortest_contact_between_layers_Å": 4.24}, "structure": {"free_layer": {"layer_group_in_its_standard_setting": "pmma", "cell": {"a": 3.814, "b": 3.85, "gamma": 90.0}, "columns": ["element", "x", "y", "height_Å"], "atoms": [["Ta", 0.75, 0.0, -1.375], ["Ta", 0.25, 0.0, 1.375], ["O", 0.75, 0.5, -1.515], ["O", 0.25, 0.0, -0.671], ["O", 0.75, 0.0, 0.671], ["O", 0.25, 0.5, 1.515], ["At", 0.25, 0.0, -3.742], ["At", 0.75, 0.0, 3.742]], "relaxed_in": "r²SCAN+rVV10"}, "bulk_crystal": {"cell": {"a": 3.85, "b": 21.5, "c": 3.814}, "sites": [["Ta", "4c", 0, 0.0639, 0.25], ["O", "4c", 0, 0.5706, 0.25], ["O", "4c", 0, 0.9688, 0.25], ["At", "4c", 0, 0.8259, 0.25]], "relaxed_in": "r²SCAN+rVV10", "starting_structure": "a guess, made by putting other elements into another crystal's structure, with its cell estimated from like compounds, by learned potentials and a fit to DFT's volumes"}}, "ground_state": {"method": "r²SCAN+rVV10", "program": "dft", "energy_above_hull_meV_per_atom": 0, "magnetic_order": "none"}, "notes_on_the_results": {"notes": ["Where the edges lie is less sure than the gap, since other valleys may come close.", "In HSE06, by the DFT code, at the same positions and without spin–orbit coupling, the layer's gap is 0.91 eV, indirect by 0.50 eV. The crystal's gap in HSE06 is 0.89 eV.", "In the DFT code's r²SCAN+rVV10, the layer's gap is 0.51 eV with spin–orbit coupling and 0.43 eV without. The gaps alone don't show whether it has inverted the bands.", "The shortest contact between the crystal's layers is At–At, which may be partly a chemical bond, unlike those in the van der Waals crystals of our tests.", "The remaining notes are on the crystal's structure and ground state.", "In r²SCAN+rVV10, a gap as narrow as this crystal's is often half the real one, or less."]}, "run_times": {"this_property": ["r²SCAN+rVV10 single point, 6 runs (8 atoms): from 15 s (64 k-points, cell with vacuum) to 29 s (256 k-points) on 4 vCPUs, summing to 1.9 min.", "r²SCAN+rVV10 relaxation in a fixed cell, 3 runs (8 atoms, 64 k-points, cell with vacuum): from 15 s to 25 s (both of those: 4 steps) on 16 vCPUs, summing to 56 s.", "r²SCAN+rVV10 single point with band energies, 2 runs (8 atoms, 64 k-points, bands at 99 k-points, cell with vacuum): 7 to 18 s each on 16 vCPUs.", "r²SCAN+rVV10 single point with band energies, 4 runs (8 atoms, 64 k-points, cell with vacuum): from 16 s to 32 s (both of those: bands at 19 k-points) on 4 vCPUs, summing to 1.8 min.", "HSE06 single point with band energies, 2 runs (8 atoms): 47 s (100 k-points, bands at 3 k-points) and 49 s (50 k-points, bands at 4 k-points) on 16 vCPUs (Intel Xeon).", "HSE06 single point, 2 runs (8 atoms): 13 s (100 k-points) and 40 s (50 k-points) on 16 vCPUs.", "r²SCAN+rVV10+SOC single point with band energies, 2 runs (8 atoms, 40 k-points, cell with vacuum): 19 s (bands at 16 k-points) and 7.0 min (with a search for the band edges over many further k-points) on 16 vCPUs.", "Together these used 3.2 vCPU-hours."]}}